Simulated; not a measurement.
{"formula": "BaTm2NiO5", "space_group": "Pnma", "property": "magnetic ground state among collinear orders", "method": {"name": "r²SCAN+U (U = 2.4 eV on Ni)", "program": "our DFT code", "known_error": "On oxides and halides with a U in our tests, it told rightly whether a magnet has a net moment or is an antiferromagnet in 158 of 184, missed measured ordered moments by 0.3 μB on average, and gave an order to 10 of 11 that really have none. Its competing phases and elements may have used any of our builds. Put on one zero, their energies agreed within 0.13 meV per atom in nine of ten, but about one magnetic run in fifty ended in another state."}, "notes": ["The moments are spins alone, and a site's is that within a sphere whose radius is about 0.4 of its atom's shortest bond.", "A label such as O1 counts that element's sites, in the structure's order.", "Tm is calculated as trivalent, with its 4f electrons held in the core, so their moment and levels are left out. Its PAW file is pslibrary's, regenerated with an added f projector that was set by agreement with VASP.", "Tm's empty 4f level may really lie below the conduction band, and narrow the gap.", "In our tests on oxides of divalent Mn or Ni, the gap in r²SCAN with a U was mostly too narrow, by up to 1.8 eV."], "caution": "Some of these results are doubtful; see the notes after them.", "values": {"magnetic_order_without_4f_moments": "antiferromagnetic", "kind_of_order_is_decided_in_this_method": true, "net_moment_without_4f_moments_μB_per_formula_unit": 0.0, "site_moments_without_4f_moments_μB": {"Ni": [1.61, -1.61], "O1": [0.06, -0.06], "O2": [0.05, -0.05], "O3": [0.05, -0.05]}, "list_of_orders": [{"order": "spins opposed in half of the Ni–Ni pairs at 5.00 Å, half at 5.45 Å and none at 6.92 Å", "energy_meV_per_magnetic_atom": -2.0}, {"order": "spins opposed in half of the Ni–Ni pairs at 5.00 Å, half at 5.45 Å and all at 6.92 Å", "energy_meV_per_magnetic_atom": -2.0}, {"order": "the ground state's order (spins opposed in none of the Ni–Ni pairs at 5.00 Å and all at 5.45 Å)", "energy_meV_per_magnetic_atom": -1.6}, {"order": "spins opposed in all of the Ni–Ni pairs at 5.00 Å and none at 5.45 Å", "energy_meV_per_magnetic_atom": -0.9}, {"order": "parallel spins", "energy_meV_per_magnetic_atom": 0}]}, "structure": {"cell": {"a": 12.132, "b": 5.626, "c": 6.92}, "sites": [["Ba", "4c", 0.096, 0.25, 0.078], ["Tm", "4c", 0.208, 0.25, 0.6242], ["Tm", "4c", 0.4259, 0.25, 0.9011], ["Ni", "4c", 0.343, 0.25, 0.3051], ["O", "4c", 0.3955, 0.25, 0.5774], ["O", "8d", 0.0648, 0.5026, 0.6685], ["O", "8d", 0.2251, 0.5004, 0.3658]], "relaxed_in": "r²SCAN+U (U = 2.4 eV on Ni)", "starting_structure": "a measured one from the Crystallography Open Database"}, "ground_state": {"method": "r²SCAN+U", "program": "our DFT code", "energy_above_hull_meV_per_atom": 0}, "notes_on_the_results": {"notes": ["By their coarse meshes of k-points, the list's energies can be several meV off.", "Spins are parallel out to 5.00 Å, and opposed in all of the Ni–Ni pairs at 5.45 Å and in none at 5.63 Å. The spins form (100) layers 2.3 to 3.8 Å apart, two up and two down.", "No state is clearly lower than this one, of those found from 14 collinear starts. The list's distances and energies, per Ni, are from rougher runs with fewer k-points, on the structure relaxed from parallel spins. With the full k-points, and relaxed only where that promised a gain, this state lies 1.6 meV per Ni below parallel spins. Relaxing this order promised next to no gain, so its structure is the one to which the parallel start relaxed. The list leaves out further states, from −0.7 up."]}}